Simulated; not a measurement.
{"formula": "NbNi2TeSe2", "space_group": "P2_1/m", "property": "electric field gradients and quadrupole couplings", "method": {"name": "r²SCAN+rVV10", "program": "our DFT code", "known_error": "In our tests on 74 crystals, 83 quadrupole couplings of various elements lay typically 10% from the measured ones, and within 25% four times in five, though small ones can be far off."}, "notes": ["The gradients are for atoms at rest. Vzz is the tensor's principal value of largest size. A coupling is the size of eQVzz/h, for the isotope's tabulated quadrupole moment Q (Stone, IAEA, INDC(NDS)-0833, 2021). A site's number counts its element's sites in the structure's order.", "Spin–orbit coupling is left out, which can move the gradients at and beside Te. In our tests it moved some heavy elements' by next to nothing, and Bi's in Bi₂Se₃ by over half."], "caution": "Some of these results are doubtful; see the notes after them.", "values": {"sites": {"Ni1": {"Vzz_1e21_V_per_m2": 2.51, "asymmetry": 0.26, "isotope": "61Ni", "quadrupole_coupling_size_MHz": 9.84, "highest_NQR_line_MHz": 4.98}, "Ni2": {"Vzz_1e21_V_per_m2": -4.18, "asymmetry": 0.67, "isotope": "61Ni", "quadrupole_coupling_size_MHz": 16.4, "highest_NQR_line_MHz": 8.78}, "Nb": {"Vzz_1e21_V_per_m2": -5.33, "asymmetry": 0.28, "Vzz_axis": "at 19° to its shortest bond (to Se)", "isotope": "93Nb", "quadrupole_coupling_size_MHz": 41.3, "highest_NQR_line_MHz": 6.83}, "Te": {"Vzz_1e21_V_per_m2": -22.6, "asymmetry": 0.12}, "Se1": {"Vzz_1e21_V_per_m2": -16.5, "asymmetry": 0.27}, "Se2": {"Vzz_1e21_V_per_m2": 12.3, "asymmetry": 0.11}}}, "structure": {"cell": {"a": 7.343, "b": 3.685, "c": 9.777, "beta": 107.32}, "sites": [["Ni", "2e", 0.0419, 0.25, 0.4303], ["Ni", "2e", 0.5867, 0.25, 0.0882], ["Nb", "2e", 0.2144, 0.25, 0.7093], ["Te", "2e", 0.7183, 0.25, 0.5052], ["Se", "2e", 0.5631, 0.25, 0.841], ["Se", "2e", 0.9308, 0.25, 0.171]], "relaxed_in": "r²SCAN+rVV10", "starting_structure": "a calculated one from the Open Quantum Materials Database"}, "ground_state": {"method": "r²SCAN+rVV10", "program": "our DFT code", "energy_above_hull_meV_per_atom": 25, "magnetic_order": "none"}, "notes_on_the_results": {"notes": ["By Löwdin's projections, Nb's d orbitals hold 4.28 electrons, and dxy + dx²−y² − (dxz + dyz)/2 − dz² is −0.12, with z along the axis of Vzz. These counts move charge from anions to cations, so they compare only between sites with like neighbours, and to about 0.03 electron. A positive imbalance makes Vzz more positive, but uneven p orbitals, which aren't counted, often outweigh it.", "The gradient at Ni1 and Ni2 is less sure than the known error says. In our repeats of gradients over 0.3 × 10²¹ V/m² that passed our other checks, our DFT code's and VASP's sizes differed by over a quarter at 17 of 48 sites of Ni and 12 of 44 of Ir, against 4% of all others.", "At Ni1, Ni2, Te, Se1 and Se2, a coarser mesh of k-points may change the gradient by up to a quarter, or by 0.04 × 10²¹ V/m² where it is small."]}, "run_times": {"this_property": ["Our DFT code, r²SCAN+rVV10 single point with electric field gradients, 2 runs (12 atoms): 19 s (336 k-points) and 48 s (770 k-points) on 16 vCPUs.", "Our DFT code, r²SCAN+rVV10 single point (12 atoms, 336 k-points): 35 s on 16 vCPUs (AMD EPYC).", "Together these used 27 vCPU-minutes."]}}